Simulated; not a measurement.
{"formula": "SrAl2Sn2", "space_group": "P-3m1", "property": "band gap", "method": {"name": "HSE06, without phonons or spin–orbit coupling, but for the values that name the coupling", "program": "dft", "known_error": "In our tests HSE06 closed several narrow gaps, of up to 0.3 eV, and an optical one of 0.75 eV. A zero can also be false where the real crystal has a lower symmetry."}, "values": {"band_gap_eV": 0.0, "band_gap_with_spin_orbit_eV": 0.0}, "structure": {"cell": {"a": 4.532, "c": 7.893}, "sites": [["Sr", "1a", 0, 0, 0], ["Al", "2d", "1/3", "2/3", 0.3749], ["Sn", "2d", "1/3", "2/3", 0.7321]], "relaxed_in": "r²SCAN", "starting_structure": "a calculated one from the Alexandria database"}, "ground_state": {"method": "r²SCAN", "program": "dft", "energy_above_hull_meV_per_atom": 45, "band_gap_eV": 0.0, "band_gap_with_spin_orbit_eV": 0.0, "magnetic_order": "none"}, "notes_on_the_results": {"notes": ["The valence and conduction bands overlap, by at least 0.67 eV.", "When HSE06 is made self-consistent with spin–orbit coupling, any gap is still under 0.05 eV."]}, "run_times": {"this_property": ["HSE06 single point with band energies (5 atoms, 144 k-points, bands at 2 k-points): 15 s on 16 vCPUs (AMD EPYC).", "HSE06+SOC single point with band energies (5 atoms, 144 k-points, bands at 1 k-point): 64 s on 16 vCPUs (AMD EPYC).", "Together these used 21 vCPU-minutes."]}}